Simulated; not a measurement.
{"formula": "KHIF", "space_group": "Cm", "property": "relaxed structure and formation energy", "method": {"name": "r²SCAN+rVV10", "program": "dft"}, "notes": ["A learned potential took the relaxation's first steps, and DFT finished it. No distortion of lower symmetry was looked for, except any that an order of spins or orbitals brings, so the crystal may be unstable against one.", "The values with spin–orbit coupling rest on a further run, with no atom moved. All the others leave it out.", "The hull is built from a list of measured and predicted phases of these elements, in the same method. Most of those were relaxed by a learned potential and then loosely by DFT, which in a few left the potential's cell as it was.", "The formation energy leaves out zero-point energy, which matters with so much hydrogen.", "The formation energy is relative to bcc K, H₂ molecules, solid I₂ and F₂ molecules.", "Our list of phases has no other structure of this formula, so none was compared.", "The gap of a halide in r²SCAN+rVV10 is typically 25 to 35% too narrow, by our tests.", "With spin–orbit coupling a gap in r²SCAN+rVV10 is usually too narrow, so it needn't be nearer the real one than the gap without."], "structure": {"cell": {"a": 7.877, "b": 4.978, "c": 4.859, "beta": 92.13}, "sites": [["K", "2a", 0, 0, 0], ["H", "2a", 0.4068, 0, 0.2579], ["I", "2a", 0.6487, 0, 0.5306], ["F", "2a", 0.3381, 0, 0.0885]], "relaxed_in": "r²SCAN+rVV10", "before_relaxation": {"source": "a calculated one from the Alexandria database", "space_group": "Cm", "cell": {"a": 8.359, "b": 4.989, "c": 5.189, "beta": 97.01}, "sites": [["K", "2a", 0, 0, 0], ["H", "2a", 0.4059, 0, 0.2799], ["I", "2a", 0.6265, 0, 0.561], ["F", "2a", 0.3309, 0, 0.1154]]}}, "values": {"formation_energy_eV_per_atom": -1.684, "energy_above_hull_meV_per_atom": 11, "cohesive_energy_eV_per_atom": 3.08, "band_gap_eV": 4.79, "gap_is_direct": true, "least_direct_gap_eV": 4.79, "density_g_per_cm3": 3.25, "volume_Å3_per_atom": 23.8, "magnetic_order": "none", "formation_energy_with_spin_orbit_eV_per_atom": -1.677, "band_gap_with_spin_orbit_eV": 4.5, "least_direct_gap_with_spin_orbit_eV": 4.5, "dimensions_of_bonding": 3, "is_polar": true, "nearest_neighbours_Å": {"H–F": 0.97, "H–I": 2.28, "K–F": 2.68}, "neighbours": {"K": "3 F (1 at 2.68 and 2 at 2.84 Å) and 6 I at 3.52 to 3.85 Å", "H": "1 F at 0.97 Å, facing 1 I at 2.28 Å (F–H···I 157°)", "I": "1 H at 2.28 Å (bonded to another atom) and 6 K at 3.52 to 3.85 Å", "F": "1 H at 0.97 Å and 3 K (1 at 2.68 and 2 at 2.84 Å)"}, "lowest_mixture_of_other_formulas": [{"formula": "KH3F4", "space_group": "R-3c", "share_of_atoms": 0.5, "formation_energy_eV_per_atom": -2.114, "structure_is_from": "the Materials Project"}, {"formula": "KI", "space_group": "Fm-3m", "share_of_atoms": 0.312, "formation_energy_eV_per_atom": -1.693, "structure_is_from": "the Materials Project"}, {"formula": "KI3", "space_group": "Pnma", "share_of_atoms": 0.125, "formation_energy_eV_per_atom": -0.867, "structure_is_by_analogy": true}, {"formula": "H2", "space_group": "I4/mmm", "share_of_atoms": 0.062, "formation_energy_eV_per_atom": -0.004, "structure_is_from": "the Materials Project"}], "energy_above_that_mixture_meV_per_atom": 11}, "notes_on_the_results": {"notes": ["No moments survive from a start with parallel spins.", "The band gap is direct, at Γ."], "on_the_method": {"known_error": "On compounds with a large volume per atom in our tests, it missed measured formation enthalpies by 0.06 eV per atom and volumes by 1.7% on average. Its competing phases and elements may have used any of our builds. Put on one zero, their energies agreed within 0.13 meV per atom in nine of ten, but about one magnetic run in fifty ended in another state."}}, "run_times": {"relaxation_and_ground_state": ["The learned potential PET-MAD, first guess at the structure, which DFT may not use (4 atoms): 15 s on 4 vCPUs (AMD EPYC).", "r²SCAN+rVV10 single point, 3 runs (4 atoms): from 5 s (60 k-points) to 19 s (384 k-points) on 4 vCPUs (Intel Xeon), summing to 38 s.", "r²SCAN+rVV10 relaxation (4 atoms, 90 k-points, 6 steps): 16 s on 4 vCPUs (Intel Xeon).", "r²SCAN+rVV10 single point with band energies, 2 runs (4 atoms, 90 k-points): 6 s (bands at 5 k-points) and 20 s (bands at 183 k-points) on 4 vCPUs (Intel Xeon).", "r²SCAN+rVV10+SOC single point with band energies (4 atoms, 60 k-points, bands at 10 k-points): 8 s on 4 vCPUs (Intel Xeon).", "r²SCAN+rVV10+SOC single point with band energies (4 atoms, 60 k-points, with a search for the band edges over many further k-points): 10 s on 16 vCPUs (Intel Xeon).", "Together these used 9.5 vCPU-minutes."]}}